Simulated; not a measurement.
{"formula": "Al3H7S", "space_group": "P3m1", "property": "one free layer's structure and bands, and the energy to peel it off the crystal", "method": {"name": "r²SCAN+rVV10", "program": "dft", "known_error": "In our tests its exfoliation energies lay within the wide scatter of measurements for three crystals and 35% under the one measurement for a fourth, the gaps of 11 monolayers were on average a fifth narrower than tunnelling spectra give on a substrate (which itself narrows them), and the ionisation energies of three dichalcogenides were within 0.15 eV of the usual values on a substrate, so that with the narrow gaps their affinities came out 0.4 to 0.6 eV too large, while wide-gap BN's ionisation energy was 1.5 eV too small."}, "notes": ["A layer's two faces differ, and the crystal's layers all point one way, so the free layer's energy includes that of the field across it, which the crystal lacks.", "The layer is polar, so its ionisation energies and affinities are for its lower face and then its upper one, by the heights in its structure.", "The layer's values leave out spin–orbit coupling.", "The shortest contact between the crystal's layers is H–S.", "The layer was relaxed with about 14 Å of vacuum between its images, keeping its symmetry, and wasn't tested for distortions or unstable vibrations. Its cell is converged to about 0.3% by its stress, with any steps made between relaxations in fixed cells.", "The space group and the ground state are the bulk crystal's, as are the sizes of the errors in the later notes, though their warnings about the method hold for the layer too.", "The remaining notes are on the crystal's structure and ground state.", "The gap in r²SCAN+rVV10 is typically 20 to 30% too narrow, by our tests."], "caution": "Some of these results are doubtful; see the notes after them.", "values": {"exfoliation_energy_meV_per_Å2": 8.5, "exfoliation_energy_meV_per_atom": 21, "exfoliation_energy_from_a_better_stacking_meV_per_Å2": 10.5, "layer_band_gap_eV": 4.25, "layer_gap_is_direct": true, "layer_valence_top_at": "K", "layer_conduction_bottom_at": "K", "layer_ionisation_energy_eV": [7.3, 6.32], "layer_electron_affinity_eV": [3.05, 2.08], "layer_step_in_vacuum_level_eV": 0.98, "layer_magnetic_order": "none", "layer_thickness_between_outermost_nuclei_Å": 2.74, "layer_strain_when_freed_percent": 0.0, "layer_spacing_in_the_crystal_Å": 5.41, "shortest_contact_between_layers_Å": 3.16}, "structure": {"free_layer": {"layer_group_in_its_standard_setting": "p3m1", "cell": {"a": 5.569, "b": 5.569, "gamma": 120.0}, "columns": ["element", "x", "y", "height_Å"], "atoms": [["Al", 0.3349, 0.1675, 0.267], ["Al", 0.8326, 0.1675, 0.267], ["Al", 0.8326, 0.6651, 0.267], ["H", 0.1475, 0.2949, -0.441], ["H", 0.1475, 0.8525, -0.441], ["H", 0.7051, 0.8525, -0.441], ["H", 0.5245, 0.0489, 1.2], ["H", 0.5245, 0.4755, 1.2], ["H", 0.9511, 0.4755, 1.2], ["H", 0.0, 0.0, 1.371], ["S", 0.6667, 0.3333, -1.371]], "relaxed_in": "r²SCAN+rVV10"}, "bulk_crystal": {"cell": {"a": 5.569, "c": 5.407}, "sites": [["Al", "3d", 0.1674, 0.8326, 0], ["H", "1a", 0, 0, 0.2037], ["H", "3d", 0.4762, 0.5238, 0.1684], ["H", "3d", 0.8533, 0.1467, 0.8665], ["S", "1b", "1/3", "2/3", 0.6946]], "relaxed_in": "r²SCAN+rVV10", "starting_structure": "a calculated one from the Alexandria database"}}, "ground_state": {"method": "r²SCAN+rVV10", "program": "dft", "energy_above_hull_meV_per_atom": 73, "magnetic_order": "none"}, "notes_on_the_results": {"notes": ["By an estimate from runs of rigid layers, whose atoms were then relaxed, the crystal would gain 2.0 meV/Å² by sliding its layers to another stacking.", "Where the edges lie is less sure than the gap, since other valleys may come close.", "The layer's gap in HSE06 isn't given, since that is set up only for a layer with a gap of its own whose two faces' vacuum levels differ by under 0.5 eV."]}, "run_times": {"this_property": ["r²SCAN+rVV10 single point, 7 runs (11 atoms): from 5 s to 11 s (both of those: 80 k-points) on 4 vCPUs (Intel Xeon), summing to 53 s.", "r²SCAN+rVV10 relaxation in a fixed cell, 3 runs (11 atoms): from 10 s (16 k-points, cell with vacuum, 6 steps) to 19 s (80 k-points, 5 steps) on 4 vCPUs (Intel Xeon), summing to 40 s.", "r²SCAN+rVV10 single point with band energies (11 atoms, 16 k-points, bands at 33 k-points, cell with vacuum): 8 s on 16 vCPUs (Intel Xeon).", "r²SCAN+rVV10 single point with band energies (11 atoms, 16 k-points, bands at 10 k-points, cell with vacuum): 12 s on 4 vCPUs (Intel Xeon).", "Together these used 9.1 vCPU-minutes."]}}